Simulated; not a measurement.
{"formula": "Rb2HgCdCl6", "space_group": "I4/m", "property": "relaxed structure and formation energy", "method": {"name": "r²SCAN+rVV10", "program": "dft"}, "notes": ["A learned potential took the relaxation's first steps, and DFT finished it. No distortion of lower symmetry was looked for, except any that an order of spins or orbitals brings, so the crystal may be unstable against one.", "The values with spin–orbit coupling rest on a further run, with no atom moved. All the others leave it out.", "The hull is built from a list of measured and predicted phases of these elements, in the same method. Most of those were relaxed by a learned potential and then loosely by DFT, which in a few left the potential's cell as it was.", "A label such as Cl1 counts that element's sites, in the structure's order.", "The formation energy is relative to bcc Rb, solid Hg, hcp Cd and Cl₂ molecules.", "Our list of phases has no other structure of this formula, so none was compared.", "The gap of a halide in r²SCAN+rVV10 is typically 25 to 35% too narrow, by our tests."], "structure": {"cell": {"a": 7.178, "c": 10.756}, "sites": [["Rb", "4d", 0, 0.5, 0.25], ["Hg", "2a", 0, 0, 0], ["Cd", "2b", 0, 0, 0.5], ["Cl", "4e", 0, 0, 0.2564], ["Cl", "8h", 0.1911, 0.3094, 0]], "relaxed_in": "r²SCAN+rVV10", "before_relaxation": {"source": "a calculated one from the Alexandria database", "space_group": "P-1", "cell": {"a": 7.165, "b": 7.471, "c": 7.632, "alpha": 94.03, "beta": 116.74, "gamma": 117.14}, "sites": [["Rb", "2i", 0.4813, 0.233, 0.7262], ["Hg", "1a", 0, 0, 0], ["Cd", "1g", 0, 0.5, 0.5], ["Cl", "2i", 0.0264, 0.7698, 0.2986], ["Cl", "2i", 0.1234, 0.8105, 0.8463], ["Cl", "2i", 0.4752, 0.675, 0.6897]]}}, "values": {"formation_energy_eV_per_atom": -1.628, "energy_above_hull_meV_per_atom": 24, "cohesive_energy_eV_per_atom": 2.79, "band_gap_eV": 1.65, "gap_is_direct": true, "least_direct_gap_eV": 1.65, "density_g_per_cm3": 4.17, "volume_Å3_per_atom": 27.71, "magnetic_order": "none", "formation_energy_with_spin_orbit_eV_per_atom": -1.623, "band_gap_with_spin_orbit_eV": 1.61, "least_direct_gap_with_spin_orbit_eV": 1.61, "dimensions_of_bonding": 3, "is_polar": false, "nearest_neighbours_Å": {"Cd–Cl": 2.61, "Hg–Cl": 2.61, "Rb–Cl": 3.31}, "neighbours": {"Rb": "8 Cl (4 at 3.31 and 4 at 3.59 Å) [4 more Cl at 4.13 Å]", "Hg": "6 Cl (4 at 2.61 and 2 at 2.76 Å) [HgCl₆ octahedron]", "Cd": "6 Cl (4 at 2.61 and 2 at 2.62 Å) [CdCl₆ octahedron]", "Cl1": "1 Cd at 2.62 Å, 1 Hg at 2.76 Å (Cd–Cl–Hg 180°) and 4 Rb at 3.59 Å", "Cl2": "1 Cd at 2.61 Å, 1 Hg at 2.61 Å (Cd–Cl–Hg 153°) and 2 Rb at 3.31 Å"}, "lowest_mixture_of_other_formulas": [{"formula": "RbCdCl3", "space_group": "Pnma", "share_of_atoms": 0.5, "formation_energy_eV_per_atom": -1.829, "structure_is_from": "the Materials Project"}, {"formula": "RbHgCl3", "space_group": "Pnma", "share_of_atoms": 0.5, "formation_energy_eV_per_atom": -1.474, "structure_is_by_analogy": true}], "energy_above_that_mixture_meV_per_atom": 24}, "notes_on_the_results": {"notes": ["The crystal's relaxation began in space group P-1 with 10 atoms in the primitive cell, and ended within 0.03 Å of the higher symmetry of space group I4/m.", "Through its 6 Cl, Hg shares corners with 6 Cd. Through its 6 Cl, Cd shares corners with 6 Hg. That count leaves out Rb.", "No moments survive from a start with parallel spins.", "The band gap is direct, at Γ. The valence bands are as high at the zone-boundary point k = (0, 0, 1), to within 0.01 eV. Here k is in the reciprocal axes of the conventional cell."], "on_the_method": {"known_error": "On compounds with a large volume per atom in our tests, it missed measured formation enthalpies by 0.06 eV per atom and volumes by 1.7% on average. Its competing phases and elements may have used any of our builds. Put on one zero, their energies agreed within 0.13 meV per atom in nine of ten, but about one magnetic run in fifty ended in another state."}}, "run_times": {"relaxation_and_ground_state": ["The learned potential PET-MAD, first guess at the structure, which DFT may not use (10 atoms): 9 s on 4 vCPUs (AMD EPYC).", "r²SCAN+rVV10 single point (10 atoms, 36 k-points, spin-polarised): 3 s on 16 vCPUs (AMD EPYC).", "r²SCAN+rVV10 single point (10 atoms, 3×3×3 k-mesh): 16 s on 4 vCPUs (Intel Xeon).", "r²SCAN+rVV10 relaxation, 3 runs (10 atoms): from 5 s (144 k-points, 2 steps) to 35 s (36 k-points, 6 steps) on 16 vCPUs, summing to 47 s.", "r²SCAN+rVV10 single point with band energies (10 atoms, 36 k-points, bands at 83 k-points): 4 s on 16 vCPUs (AMD EPYC).", "r²SCAN+rVV10 single point with band energies (10 atoms, 36 k-points, bands at 18 k-points): 16 s on 4 vCPUs (Intel Xeon).", "r²SCAN+rVV10+SOC single point with band energies (10 atoms, 3×3×3 k-mesh, bands at 10 k-points): 8 s on 16 vCPUs (Intel Xeon).", "Together these used 19 vCPU-minutes."]}}